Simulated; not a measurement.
{"formula": "MnFeCoSi", "space_group": "F-43m", "property": "relaxed structure and formation energy", "method": {"name": "r²SCAN", "program": "dft", "known_error": "On magnetic metals in our tests, it missed measured formation enthalpies by 0.08 eV per atom and volumes by 2% on average. Its competing phases and elements may have used any of our builds. Put on one zero, their energies agreed within 0.13 meV per atom in nine of ten, but about one magnetic run in fifty ended in another state."}, "notes": ["A learned potential took the relaxation's first steps, and DFT finished it. No distortion of lower symmetry was looked for, except any that an order of spins or orbitals brings, so the crystal may be unstable against one.", "The hull is built from a list of measured and predicted phases of these elements, in the same method. Most of those were relaxed by a learned potential and then loosely by DFT, which in a few left the potential's cell as it was.", "In our tests the cohesive energies of 22 transition metals missed by 0.4 eV per atom on average, and a compound carries its elements' errors in proportion.", "The states at the Fermi level are averaged over about 0.1 eV.", "A crystal with this formula and space group has been made, but this one began from another, predicted structure, and needn't have the same arrangement of atoms.", "r²SCAN puts the magnetic metals Cr, Fe and Co too low in energy beside many of their compounds, so one that has been made can seem unstable, most of all where that element is among its competing phases. In our tests, the formation energies of CoSb, Co₂P, Zr₂Co, HfCo₂, FeGe, FeSi and Cr₃Si lay about 0.1 to 0.2 eV per atom above measured ones, but those of Pt's alloys with Cr or Fe (CrPt₃, FePt, FePt₃ and Fe₃Pt) lay about as far below.", "r²SCAN can give a metal moments that are too large, or that the real one lacks, and can choose the wrong order."], "values": {"formation_energy_eV_per_atom": -0.22, "energy_above_hull_meV_per_atom": 160, "cohesive_energy_eV_per_atom": 4.54, "band_gap_eV": 0.0, "states_at_fermi_level_per_eV_per_atom": 0.65, "unenhanced_sommerfeld_coefficient_mJ_per_K2_per_mol_of_atoms": 1.54, "density_g_per_cm3": 7.3, "volume_Å3_per_atom": 11.25, "magnetic_order": "ferromagnetic", "kind_of_order_is_decided_in_this_method": true, "net_moment_μB_per_formula_unit": 6.34, "dimensions_of_bonding": 3, "is_polar": false, "nearest_neighbours_Å": {"Fe–Co": 2.44, "Mn–Fe": 2.44, "Mn–Si": 2.44}, "neighbours": {"Mn": "4 Fe at 2.44 Å, 4 Si at 2.44 Å and 6 Co at 2.82 Å", "Fe": "4 Co at 2.44 Å, 4 Mn at 2.44 Å and 6 Si at 2.82 Å", "Co": "4 Fe at 2.44 Å, 4 Si at 2.44 Å and 6 Mn at 2.82 Å", "Si": "4 Mn at 2.44 Å, 4 Co at 2.44 Å and 6 Fe at 2.82 Å"}, "shortest_distances_of_other_pairs_Å": {"Mn–Mn": 3.99, "Fe–Fe": 3.99, "Co–Co": 3.99, "Si–Si": 3.99}, "lowest_mixture_of_other_formulas": [{"formula": "Co2MnSi", "space_group": "Fm-3m", "share_of_atoms": 0.444, "formation_energy_eV_per_atom": -0.49, "structure_is_from": "the Materials Project"}, {"formula": "MnFeSi", "space_group": "Pnma", "share_of_atoms": 0.417, "formation_energy_eV_per_atom": -0.352, "structure_is_by_analogy": true}, {"formula": "Fe4Co", "space_group": "I4/mmm", "share_of_atoms": 0.139, "formation_energy_eV_per_atom": -0.109, "structure_is_from": "Alexandria"}], "energy_above_that_mixture_meV_per_atom": 160}, "measured": ["Measured: saturation moment per atom 0.8825 μB (single crystal, 50 K, magnetometry).", "Measured: saturation moment per atom 1.012 μB (5 K, SQUID magnetometry).", "Measured: saturation moment per atom 0.925 μB (quaternary Heusler, Y-type (LiMgPdSn))."], "structure": {"cell": {"a": 5.645}, "sites": [["Mn", "4a", 0, 0, 0], ["Fe", "4c", 0.25, 0.25, 0.25], ["Co", "4b", 0.5, 0.5, 0.5], ["Si", "4d", 0.75, 0.75, 0.75]], "relaxed_in": "r²SCAN", "before_relaxation": {"source": "a calculated one from the Open Quantum Materials Database", "space_group": "F-43m", "cell": {"a": 5.578}, "sites": [["Mn", "4a", 0, 0, 0], ["Fe", "4c", 0.25, 0.25, 0.25], ["Co", "4b", 0.5, 0.5, 0.5], ["Si", "4d", 0.75, 0.75, 0.75]]}}, "notes_on_the_results": {"notes": ["The formation energy is relative to antiferromagnetic δ-Mn (lower in r²SCAN than its usual form), ferromagnetic bcc Fe, ferromagnetic fcc Co (lower in r²SCAN than its usual form) and diamond Si.", "Another structure of this formula, one from OQMD in space group F-43m too but with its atoms arranged differently, lies 90 meV per atom below the crystal. That structure has a formation energy of −0.309 eV per atom and 10.8 Å³ per atom, and is listed with 4 atoms in its primitive cell. On its own mesh of k-points, that structure's gap is zero in r²SCAN."]}, "run_times": {"relaxation_and_ground_state": ["The learned potential PET-OMat, first guess at the structure, which DFT may not use (4 atoms): 10 s on 4 vCPUs (AMD EPYC).", "r²SCAN single point, 19 runs: from 3 s (4 atoms, 9×9×9 k-mesh, light settings) to 21 s (8 atoms, 512 k-points, spin-polarised, light settings) on 4 vCPUs, summing to 2.7 min.", "r²SCAN single point, 2 runs (spin-polarised): 16 s (8 atoms, 2,916 k-points) and 22 s (16 atoms, 256 k-points, light settings) on 16 vCPUs.", "r²SCAN relaxation, 2 runs (4 atoms, spin-polarised): 8 s (1,024 k-points, 6 steps) and 9 s (9×9×9 k-mesh, 4 steps) on 4 vCPUs (AMD EPYC).", "r²SCAN relaxation, 7 runs (spin-polarised): from 5 s (8 atoms, 392 k-points, 2 steps) to 40 s (8 atoms, 490 k-points, 11 steps) on 16 vCPUs, summing to 2.0 min.", "r²SCAN single point with band energies (4 atoms, 17×17×17 k-mesh, bands at 177 k-points, spin-polarised): 32 s on 4 vCPUs (AMD EPYC).", "Together these used 58 vCPU-minutes."]}}